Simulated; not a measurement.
{"title": "Selective deposition: binding and first reactions of RuCp₂ [bis(cyclopentadienyl)ruthenium] on amorphous InGaZnO₄ with 6.9 OH per nm²", "notation": "A star marks what is bound to the surface. Cp is cyclopentadienyl.", "series": [{"series": "Selective deposition: RuCp₂ [bis(cyclopentadienyl)ruthenium] on each surface", "what_changes": "the surface"}, {"series": "Selective deposition: each precursor on amorphous InGaZnO₄ with 6.9 OH per nm²", "what_changes": "the precursor"}], "method": {"slab": "The slab was cut from a glass that the learned potential PET-MAD-S 1.6 quenched from the melt, and that r²SCAN+rVV10 relaxed to zero stress. Its lower part is held, and carries three split water molecules. That potential placed the water, and annealed the slab, and r²SCAN+rVV10 then chose among several forms. For this record DFT relaxed all but the 49 held atoms of the slab's 105 (Ga₁₂In₁₂Zn₁₂H₁₄O₅₅), in a periodic cell of 10.83 by 10.76 Å at 88° (1.16 nm²) that is 32.5 Å high.", "dft": "Plane-wave PAW DFT, with a cutoff of 540 eV (around which the plane waves fade out), the Γ point alone, Gaussian smearing of 0.01 eV and a dipole correction. Each gas is one molecule in a box, at the same cutoff. Structures were converged on r²SCAN+rVV10's own forces, to 0.03 eV/Å unless a doubt says otherwise, by our optimiser, in which a learned potential only chooses the next point. Each energy is then a single point with a search for lower electronic states, magnetic ones included. The values in HSE06-D3(BJ), optB88-vdW, rev-vdW-DF2 and ωB97M-V are such single points on r²SCAN+rVV10's structures, and not those methods' own minima or saddles. ωB97M-V was run only where r²SCAN+rVV10 gives the slab a gap of over 1.2 eV in all the states concerned.", "search_for_poses": "Poses of the whole molecule were proposed by the learned potential PET-MAD-S 1.6.0 and another learned potential, from 240 starts and by brief heating. DFT relaxed 6 of the lowest. The bound state is the lowest that stayed whole, of those and of the reactions' own starts, and a lower one may exist.", "search_for_reactions": "The sorts of reaction were chosen by rule, from the molecule's groups and the face's sites. Each was searched with the potential PET-MAD (PET-MAD-S 1.6, learned from r²SCAN without spin), with D3(BJ) added, from many docked starts at a few sites of each kind and from the lowest poses, by climbing from half-made bonds and by driving them. A second search with a learned potential proposed further paths. DFT followed the likeliest paths of the likeliest sorts, going by their tops and by how firmly their products are held. A product is its own path's, and a lower one may lie at another site. A saddle has a negative curvature in DFT, and was followed down on both sides. No barrier was searched for between the gas, the bound state and a path's own start. A lower path, or another reaction altogether, may exist.", "warnings": "The optimiser's points go through the program's interface for dynamics, which can warn of a trajectory's energy whenever the search jumps to an unrelated structure. A real change of electronic state at a given structure shows against its single point, and is then listed as a doubt.", "states": "All of these are r²SCAN+rVV10's, unless a key names another method. An atom's number is its place in the cell, and a bonded neighbour is any atom within about 1.3 times the sum of the covalent radii, which at a saddle can be a mere contact. Energies count from the surface before the step, with any arriving gas far away. An imaginary wavenumber is from DFT's curvature along a direction that the optimiser's model gave, so its size is a lower limit. A slab's gap and edges are those of the whole thin slab at its k-points, surface states and underside included, so they aren't the material's own. Where a molecule has no bound empty level, its LUMO is a state of its box. The dipole is the whole cell's, and is positive where its positive end is on top. Lists of vibrations hold the other atoms still, and so can give a smaller imaginary one. Positions are those of the molecule and the atoms that hold it, with the vacuum along +z."}, "known_errors": ["This method's transition states missed our check against measurements: r²SCAN+rVV10 put 18 of 19, mostly of small molecules on silicon and metals, lower against the gas than experiments do, and was off by 0.38 eV on average (76% of their mean size, or 3.7 decades in a rate at 250 °C), and rev-vdW-DF2 by 0.30 eV (59%). A second check judged r²SCAN+rVV10's mean errors by pass marks that we fixed beforehand. Its measurements are mostly of small molecules, and its desorptions mostly of weakly bound ones, near 200 K. The 55 free-energy barriers to desorption from metals were 22% off, mostly too high, which passes, but is no better than guessing one value for all (rev-vdW-DF2 was 30% off, mostly too low, and misses). Without Au and Ag r²SCAN+rVV10's error is 32%, which would miss. The 31 on bare oxides and graphite were 18% off, which passes (rev-vdW-DF2 was 29% off, and misses). The 20 prefactors of desorption were 1.5 decades off, mostly too high, which only just passes, but is no better than guessing one value for all. The 16 free-energy barriers to a first reaction on metals were 26% off, mostly too low, which misses (rev-vdW-DF2 was 26% off, mostly too low, and misses). The 14 free-energy barriers to a layer's decomposition on metals were 51% off, mostly too high, which misses, and is no better than guessing one value for all (rev-vdW-DF2 was 50% off, and misses). The worst was four times too high, in a perfect layer that left its fragments no free site, and 3 more layers gave no value. The 10 chances that a precursor reacts at a collision were 4.2 decades off, too high in 8, which misses, and is no better than guessing one value for all (rev-vdW-DF2 was 4.0 decades off, too high in 8, and misses). About half of those references are our estimates from the dose that saturates a face, whereas the calculation is for its best site. The 12 chances that H₂ or CH₄ reacts at a collision with a metal were 1.6 decades off, too high in 12, which passes (rev-vdW-DF2 was 1.0 decades off, too high in 10, and passes). The 43 full layers' densities were 27% off, which misses. On metals the outcome was right for 42 of 43 molecules that react on heating, and 18 of 27 that leave whole, which misses. Another 5 of its slowest cases hadn't ended. No rate was checked for a precursor of Mo, Ru or Hf, on a native oxide, or for any precursor on a layer.", "In r²SCAN+rVV10, 39 bound states moved by 0.02 eV on average (1% of the binding), and by 0.2 eV at most. The tops of 34 fastest reactions moved by 0.11 eV (11% of the barrier): four were lower by 0.1 to 0.5 eV, and three were higher, the worst by 0.8 and 1.2 eV. Once a slower reaction's top fell by 0.5 eV, which made it the fastest. Both searches share their potentials and their rules for sites, so they can miss the same path.", "Outside the rates, energies are electronic ones, extrapolated to no smearing, with no zero-point, thermal or entropy terms and no spin–orbit coupling. They hold for this slab and coverage, and the slab's size wasn't varied for this case.", "The face is one ideal slab, without steps, defects or impurities other than any that its description names, and it carries one such molecule in each cell.", "These are calculated steps on ideal slabs, and no forecast of whether or where a film grows, even where the methods agree. A rule that we built on such steps called 22 of 50 published cases of selective deposition rightly (44%), where always saying “no selectivity” gets 25.", "The InGaZnO₄ slab isn't in its lowest form. The values here count from the slab as it was prepared, unless they say otherwise."], "doubts": ["This is one patch of 1.2 nm² of one glass, whose sites differ from each other and from other patches'."], "binding": {"value": {"quantity": "adsorption energy, which is negative where it binds. With its sign turned it's the barrier to desorption, if none lies in the way of adsorption", "eV": {"r²SCAN+rVV10": -1.02, "HSE06-D3(BJ)": -1.09, "optB88-vdW": -1.07, "rev-vdW-DF2": -0.85, "ωB97M-V": -1.03}, "agreement": "The slab's 5 methods with dispersion agree on the sign, and span 0.24 eV, or 24% of r²SCAN+rVV10's value."}, "relaxed_poses_above_the_lowest_in_r²SCAN+rVV10_eV": "0.00, 0.00, 0.00, 0.04, 0.05, 0.06. These are the relaxations' own energies, before any search for a lower magnetic state.", "shortest_distances_Å": {"its Ru to the face's H": 2.58}, "states": {"the surface alone": {"bonded_neighbours_Å": {"H98": "O97 0.96", "H105": "O76 0.96"}, "bader_charges_e": {"H98": 0.57, "H105": 0.6}, "gap_eV": {"r²SCAN+rVV10": 1.91, "HSE06-D3(BJ)": 3.06}, "band_edges_from_the_vacuum_eV": {"r²SCAN+rVV10": {"highest_filled": -5.87, "lowest_empty": -3.96}, "HSE06-D3(BJ)": {"highest_filled": -6.7, "lowest_empty": -3.64}}, "dipole_e_Å": -0.32}, "the free molecule": {"bonded_neighbours_Å": {"Ru106": "10 C at 2.18 to 2.18", "C110": "H115 1.08, C109 1.43, C111 1.43, Ru106 2.18"}, "bader_charges_e": {"Ru106": 0.66, "C110": -0.11}, "homo_lumo_gap_eV": {"r²SCAN+rVV10": 4.29, "HSE06-D3(BJ)": 5.16}}, "the bound molecule": {"bonded_neighbours_Å": {"H98": "O97 0.96", "H105": "O76 0.98", "Ru106": "10 C at 2.17 to 2.20", "C110": "H115 1.08, C111 1.43, C109 1.44, Ru106 2.18"}, "bader_charges_e": {"H98": 0.58, "H105": 0.59, "Ru106": 0.64, "C110": -0.16, "sum over the atoms from the gas": 0.04}, "gap_eV": {"r²SCAN+rVV10": 1.28, "HSE06-D3(BJ)": 2.35}, "dipole_e_Å": -0.12}}, "vibrations": {"method": "r²SCAN+rVV10, harmonic, with imaginary wavenumbers written as negative", "moving_atoms": "C10H10Ru", "zero_point_energy_less_the_reactants_eV": 0.04, "wavenumbers_per_cm": [3246, 3232, 3232, 3228, 3219, 3216, 3213, 3209, 3202, 3186, 1434, 1432, 1431, 1429, 1383, 1381, 1361, 1359, 1280, 1266, 1123, 1115, 1081, 1071, 1063, 1055, 1025, 1014, 1010, 1000, 941, 929, 912, 898, 884, 870, 857, 851, 847, 844, 824, 823, 821, 817, 612, 608, 603, 602, 454, 454, 397, 394, 387, 335, 171, 160, 86, 70, 55, 52, 49, 34, 30]}, "positions_Å": "O76 3.60 3.22 16.26; O97 5.80 -1.85 17.11; H98 5.69 -1.06 17.64; H105 4.04 3.08 17.13; Ru106 5.04 2.59 19.45; C107 6.06 0.77 20.07; C108 6.72 1.31 18.92; C109 5.78 1.32 17.84; C110 4.54 0.79 18.32; C111 4.71 0.45 19.70; H112 6.49 0.63 21.04; H113 7.74 1.65 18.87; H114 6.00 1.64 16.83; H115 3.62 0.65 17.75; H116 3.96 0.02 20.34; C117 5.09 4.01 21.10; C118 3.73 3.73 20.77; C119 3.51 4.17 19.42; C120 4.74 4.70 18.92; C121 5.71 4.61 19.96; H122 5.57 3.80 22.04; H123 3.00 3.29 21.42; H124 2.58 4.13 18.88; H125 4.92 5.13 17.95; H126 6.74 4.94 19.87"}, "reactions": [{"sort": "exchange of its C₅H₅ with the face's O–H", "equation": "O–H* + RuCp₂ → O–Ru(C₅H₅)* + CpH (path 1 of 2)", "reacting_bonds": {"where_the_path's_search_began": "at an OH bonded to one Ga and one In, with that group's own hydrogen, from a start that also touches an O atom bonded to two Ga and one Zn", "bonds_to_form": ["H96–C107", "Ru106–O82"], "bonds_to_break": ["O82–H96"], "pairs_that_the_search_drew_together": ["Ru106–O69"], "bonds_free_to_break_or_stay": ["Ru106–C107", "Ru106–C108", "Ru106–C109", "Ru106–C110", "Ru106–C111"]}, "outcome": "Three saddles were found on the path.", "values": [{"quantity": "barrier, from the bound molecule to the highest saddle", "eV": {"r²SCAN+rVV10": 2.01, "HSE06-D3(BJ)": 2.41, "optB88-vdW": 1.81, "rev-vdW-DF2": 1.94}, "agreement": "The slab's 4 methods with dispersion span 0.60 eV, or 30% of r²SCAN+rVV10's value."}, {"quantity": "energy of the highest saddle, from the reactants apart", "eV": {"r²SCAN+rVV10": 0.99, "HSE06-D3(BJ)": 1.32, "optB88-vdW": 0.74, "rev-vdW-DF2": 1.09}, "agreement": "The slab's 4 methods with dispersion agree on the sign, and span 0.58 eV, or 59% of r²SCAN+rVV10's value."}, {"quantity": "reaction energy with all the products on the surface, from the reactants apart", "eV": {"r²SCAN+rVV10": 0.41, "HSE06-D3(BJ)": 0.7, "optB88-vdW": 0.13, "rev-vdW-DF2": 0.54}, "agreement": "The slab's 4 methods with dispersion agree on the sign, and span 0.57 eV, or 139% of r²SCAN+rVV10's value."}, {"quantity": "reaction energy with the by-product in the gas, from the reactants apart", "eV": {"r²SCAN+rVV10": 1.48, "HSE06-D3(BJ)": 1.5, "optB88-vdW": 1.17, "rev-vdW-DF2": 1.43}, "agreement": "The slab's 4 methods with dispersion agree on the sign, and span 0.33 eV, or 22% of r²SCAN+rVV10's value."}, {"quantity": "desorption energy of the by-product, which includes the surface's relaxation afterwards, with no barrier searched for", "eV": {"r²SCAN+rVV10": 1.08, "HSE06-D3(BJ)": 0.8, "optB88-vdW": 1.04, "rev-vdW-DF2": 0.89}, "agreement": "The slab's 4 methods with dispersion agree on the sign, and span 0.28 eV, or 26% of r²SCAN+rVV10's value."}], "notes": ["Where two minima follow each other on the path, the saddle between them wasn't located. They can differ in conformation or in bonding."], "states": [{"state": "the path's start", "is": "a minimum", "energy_eV": -0.88, "lengths_Å": {"H96–C107": 2.85, "Ru106–O82": 3.5, "O82–H96": 0.98, "Ru106–O69": 4.79, "Ru106–C107": 2.21, "Ru106–C108": 2.2, "Ru106–C109": 2.18, "Ru106–C110": 2.17, "Ru106–C111": 2.19}, "bonded_neighbours_Å": {"O69": "Zn73 1.87, Ga81 1.89, Ga84 1.92", "O82": "H96 0.98, Ga84 1.95, In63 2.09", "H96": "O82 0.98", "Ru106": "10 C at 2.17 to 2.21", "C107": "H112 1.08, C111 1.43, C108 1.43, Ru106 2.21", "C108": "H113 1.08, C109 1.43, C107 1.43, Ru106 2.20", "C109": "H114 1.08, C108 1.43, C110 1.43, Ru106 2.18", "C110": "H115 1.08, C111 1.43, C109 1.43, Ru106 2.17", "C111": "H116 1.08, C110 1.43, C107 1.43, Ru106 2.19"}, "bader_charges_e": {"O69": -1.28, "O82": -1.26, "H96": 0.59, "Ru106": 0.61, "C107": -0.13, "C108": -0.12, "C109": -0.11, "C110": -0.11, "C111": -0.11, "sum over the atoms from the gas": 0.06}, "gap_eV": {"r²SCAN+rVV10": 1.45, "HSE06-D3(BJ)": 2.5}, "dipole_e_Å": -0.11}, {"state": "saddle 1", "is": "a saddle", "energy_eV": 0.66, "lengths_Å": {"H96–C107": 3.25, "Ru106–O82": 3.51, "O82–H96": 0.97, "Ru106–O69": 2.47, "Ru106–C107": 2.3, "Ru106–C108": 2.85, "Ru106–C109": 2.86, "Ru106–C110": 2.32, "Ru106–C111": 2.1}, "angles_deg": {"O82–H96–C107": 159, "Ru106–C107–H96": 58, "H96–O82–Ru106": 39, "C107–Ru106–O82": 89, "C108–Ru106–O82": 84, "C109–Ru106–O82": 104, "C110–Ru106–O82": 133, "C111–Ru106–O82": 126}, "imaginary_wavenumber_per_cm": 74, "bonded_neighbours_Å": {"O69": "Zn73 1.91, Ga81 1.95, Ga84 1.97", "O82": "H96 0.97, Ga84 1.93, In63 2.10", "H96": "O82 0.97", "Ru106": "8 C at 2.09 to 2.32", "C107": "H112 1.08, C111 1.43, C108 1.44, Ru106 2.30", "C108": "H113 1.08, C109 1.39, C107 1.44", "C109": "H114 1.08, C108 1.39, C110 1.44", "C110": "H115 1.08, C111 1.43, C109 1.44, Ru106 2.32", "C111": "H116 1.08, C110 1.43, C107 1.43, Ru106 2.10"}, "bader_charges_e": {"O69": -1.27, "O82": -1.28, "H96": 0.59, "Ru106": 0.74, "C107": -0.14, "C108": -0.08, "C109": -0.1, "C110": -0.14, "C111": -0.11}, "gap_eV": {"r²SCAN+rVV10": 0.54, "HSE06-D3(BJ)": 1.28}, "dipole_e_Å": -0.12}, {"state": "intermediate 1", "is": "a minimum", "energy_eV": 0.43, "lengths_Å": {"H96–C107": 2.89, "Ru106–O82": 3.29, "O82–H96": 0.97, "Ru106–O69": 2.14, "Ru106–C107": 2.44, "Ru106–C108": 3.14, "Ru106–C109": 3.14, "Ru106–C110": 2.43, "Ru106–C111": 2.11}, "other_bonds_since_the_reactants": "Ga81–C108 and Ga81–C109 formed"}, {"state": "intermediate 2", "is": "a minimum", "energy_eV": 0.43, "lengths_Å": {"H96–C107": 2.83, "Ru106–O82": 3.24, "O82–H96": 0.97, "Ru106–O69": 2.08, "Ru106–C107": 2.54, "Ru106–C108": 3.09, "Ru106–C109": 3.07, "Ru106–C110": 2.33, "Ru106–C111": 2.12}, "other_bonds_since_the_reactants": "Ga81–C109 formed, and O69–Ga81 parted"}, {"state": "saddle 2", "is": "a saddle", "energy_eV": 0.54, "lengths_Å": {"H96–C107": 2.3, "Ru106–O82": 2.8, "O82–H96": 0.97, "Ru106–O69": 2.06, "Ru106–C107": 2.97, "Ru106–C108": 3.49, "Ru106–C109": 3.22, "Ru106–C110": 2.33, "Ru106–C111": 2.21}, "angles_deg": {"O82–H96–C107": 148, "Ru106–C107–H96": 63, "H96–O82–Ru106": 81, "C107–Ru106–O82": 66, "C108–Ru106–O82": 65, "C109–Ru106–O82": 84, "C110–Ru106–O82": 106, "C111–Ru106–O82": 94}, "imaginary_wavenumber_per_cm": 34, "bonded_neighbours_Å": {"O69": "Zn73 1.88, Ga84 1.91, Ru106 2.06", "O82": "H96 0.97, Ga84 2.01, In63 2.12", "H96": "O82 0.97", "Ru106": "O69 2.06, C121 2.11, C120 2.11, C117 2.16, C118 2.17, C119 2.19, C111 2.21, C110 2.33", "C107": "H112 1.08, C108 1.37, C111 1.45", "C108": "H113 1.08, C107 1.37, C109 1.46", "C109": "H114 1.10, C108 1.46, C110 1.48, Ga81 2.04", "C110": "H115 1.08, C111 1.42, C109 1.48, Ru106 2.33", "C111": "H116 1.08, C110 1.42, C107 1.45, Ru106 2.21"}, "bader_charges_e": {"O69": -1.24, "O82": -1.26, "H96": 0.58, "Ru106": 0.88, "C107": -0.1, "C108": -0.06, "C109": -0.29, "C110": -0.11, "C111": -0.11}, "gap_eV": {"r²SCAN+rVV10": 0.94, "HSE06-D3(BJ)": 1.94}, "dipole_e_Å": -0.04, "other_bonds_since_the_reactants": "Ga81–C109 formed, and O69–Ga81 parted"}, {"state": "intermediate 3", "is": "a minimum", "energy_eV": 0.39, "lengths_Å": {"H96–C107": 2.1, "Ru106–O82": 2.22, "O82–H96": 0.98, "Ru106–O69": 2.09, "Ru106–C107": 3.19, "Ru106–C108": 3.68, "Ru106–C109": 3.29, "Ru106–C110": 2.31, "Ru106–C111": 2.28}, "other_bonds_since_the_reactants": "Ga81–C109 formed, and O69–Ga81 parted"}, {"state": "saddle 3", "is": "a saddle", "energy_eV": 0.99, "lengths_Å": {"H96–C107": 1.33, "Ru106–O82": 2.21, "O82–H96": 1.3, "Ru106–O69": 2.14, "Ru106–C107": 3.11, "Ru106–C108": 3.64, "Ru106–C109": 3.24, "Ru106–C110": 2.33, "Ru106–C111": 2.29}, "angles_deg": {"O82–H96–C107": 157, "Ru106–C107–H96": 55, "H96–O82–Ru106": 92, "C107–Ru106–O82": 55, "C108–Ru106–O82": 65, "C109–Ru106–O82": 86, "C110–Ru106–O82": 101, "C111–Ru106–O82": 78}, "imaginary_wavenumber_per_cm": 1106, "bonded_neighbours_Å": {"O69": "Zn73 1.91, Ga84 1.99, Ga81 2.04, Ru106 2.14", "O82": "Ga84 1.94, In63 2.11, Ru106 2.21", "H96": "C107 1.33", "Ru106": "C119 2.12, C118 2.12, C120 2.16, C117 2.18, C121 2.19, C111 2.29, C110 2.33, O69 2.14, O82 2.21", "C107": "H112 1.09, H96 1.33, C108 1.44, C111 1.47", "C108": "H113 1.08, C109 1.39, C107 1.44", "C109": "H114 1.09, C108 1.39, C110 1.46, Ga81 2.39", "C110": "H115 1.08, C111 1.42, C109 1.46, Ru106 2.33", "C111": "H116 1.08, C110 1.42, C107 1.47, Ru106 2.29"}, "bader_charges_e": {"O69": -1.25, "O82": -1.2, "H96": 0.4, "Ru106": 0.91, "C107": -0.17, "C108": -0.08, "C109": -0.18, "C110": -0.1, "C111": -0.1}, "gap_eV": {"r²SCAN+rVV10": 0.9, "HSE06-D3(BJ)": 1.9}, "dipole_e_Å": -0.14, "other_bonds_since_the_reactants": "Ga81–C109 formed"}, {"state": "the path's end", "is": "a minimum", "energy_eV": 0.41, "lengths_Å": {"H96–C107": 1.1, "Ru106–O82": 2.11, "O82–H96": 2.4, "Ru106–O69": 2.18, "Ru106–C107": 3.15, "Ru106–C108": 3.55, "Ru106–C109": 3.11, "Ru106–C110": 2.18, "Ru106–C111": 2.15}, "bonded_neighbours_Å": {"O69": "Zn73 1.94, Ga81 1.96, Ga84 2.07, Ru106 2.18", "O82": "Ga84 1.86, In63 2.06, Ru106 2.11", "H96": "C107 1.10", "Ru106": "C119 2.10, C118 2.12, C111 2.15, C110 2.18, C120 2.19, C117 2.24, C121 2.30, O82 2.11, O69 2.18", "C107": "H96 1.10, H112 1.10, C108 1.50, C111 1.51", "C108": "H113 1.08, C109 1.35, C107 1.50", "C109": "H114 1.09, C108 1.35, C110 1.47", "C110": "H115 1.08, C111 1.43, C109 1.47, Ru106 2.18", "C111": "H116 1.08, C110 1.43, C107 1.51, Ru106 2.15"}, "bader_charges_e": {"O69": -1.25, "O82": -1.23, "H96": 0.05, "Ru106": 1.01, "C107": 0.03, "C108": -0.09, "C109": -0.08, "C110": -0.1, "C111": -0.09}, "gap_eV": {"r²SCAN+rVV10": 0.91, "HSE06-D3(BJ)": 2.05}, "dipole_e_Å": -0.03}, {"state": "the surface after the step", "is": "a minimum", "lengths_Å": {"Ru106–O82": 2.05, "Ru106–O69": 2.16}, "bonded_neighbours_Å": {"O69": "Zn73 1.92, Ga81 1.93, Ga84 2.06, Ru106 2.16", "O82": "Ga84 1.88, Ru106 2.05, In63 2.07", "Ru106": "O82 2.05, O69 2.16, C117 2.08, C119 2.09, C121 2.12, C118 2.12, C120 2.12"}, "bader_charges_e": {"O69": -1.28, "O82": -1.24, "Ru106": 0.86}, "gap_eV": {"r²SCAN+rVV10": 0.68, "HSE06-D3(BJ)": 1.79}, "band_edges_from_the_vacuum_eV": {"r²SCAN+rVV10": {"highest_filled": -4.6, "lowest_empty": -3.92}, "HSE06-D3(BJ)": {"highest_filled": -5.37, "lowest_empty": -3.58}}, "dipole_e_Å": -0.3}, {"state": "the leaving gas", "is": "a molecule of C₅H₆", "lengths_Å": {"H96–C107": 1.1}, "bonded_neighbours_Å": {"H96": "C107 1.10", "C107": "H96 1.10, H112 1.10, C111 1.50, C108 1.50", "C108": "H113 1.08, C109 1.35, C107 1.50", "C109": "H114 1.08, C108 1.35, C110 1.46", "C110": "H115 1.08, C111 1.35, C109 1.46", "C111": "H116 1.08, C110 1.35, C107 1.50"}, "bader_charges_e": {"H96": 0.03, "C107": 0.02, "C108": -0.05, "C109": -0.04, "C110": -0.04, "C111": -0.05}, "homo_lumo_gap_eV": {"r²SCAN+rVV10": 4.15, "HSE06-D3(BJ)": 5.0}}], "vibrations_at_its_top": {"method": "r²SCAN+rVV10, harmonic, with imaginary wavenumbers written as negative", "moving_atoms": "C10H11O2Ru", "zero_point_energy_less_the_reactants_eV": -0.13, "wavenumbers_per_cm": [3222, 3207, 3203, 3195, 3191, 3188, 3180, 3172, 3150, 3124, 1478, 1438, 1430, 1426, 1390, 1375, 1368, 1361, 1328, 1288, 1266, 1240, 1117, 1103, 1077, 1063, 1059, 1057, 1014, 1010, 996, 990, 956, 940, 902, 893, 860, 849, 846, 836, 827, 821, 816, 794, 782, 763, 674, 620, 597, 594, 585, 551, 497, 471, 437, 425, 403, 382, 366, 315, 267, 205, 186, 162, 141, 131, 101, 88, 80, 49, 42, -1112]}, "positions_Å": {"saddle 3": "In63 12.34 2.64 16.10; O69 10.27 6.62 16.94; Zn73 10.15 8.45 16.37; Ga81 8.30 6.23 16.58; O82 11.45 4.25 17.14; Ga84 10.97 5.33 15.60; H96 10.39 3.77 17.71; Ru106 11.52 5.95 18.55; C107 9.52 3.57 18.70; C108 8.31 4.26 18.34; C109 8.32 5.55 18.87; C110 9.51 5.69 19.69; C111 10.20 4.45 19.66; H112 9.53 2.49 18.80; H113 7.50 3.85 17.74; H114 7.46 6.22 18.89; H115 9.59 6.44 20.46; H116 10.87 4.08 20.42; C117 13.57 6.63 18.26; C118 13.46 5.69 19.36; C119 12.60 6.26 20.34; C120 12.16 7.54 19.86; C121 12.77 7.75 18.59; H122 14.18 6.53 17.37; H123 13.98 4.74 19.44; H124 12.33 5.81 21.28; H125 11.51 8.23 20.37; H126 12.61 8.62 17.96", "the surface after the step": "In63 12.31 2.63 16.15; O69 10.38 6.65 16.97; Zn73 10.28 8.46 16.33; Ga81 8.52 6.34 16.62; O82 11.66 4.36 17.07; Ga84 10.99 5.28 15.56; Ru106 11.95 5.97 18.30; C117 13.84 6.75 18.67; C118 13.64 5.60 19.52; C119 12.48 5.88 20.32; C120 12.02 7.21 20.02; C121 12.85 7.74 19.00; H122 14.61 6.86 17.92; H123 14.23 4.70 19.53; H124 12.03 5.19 21.02; H125 11.16 7.69 20.47; H126 12.75 8.72 18.54"}}, {"sort": "exchange of its C₅H₅ with the face's O–H", "equation": "O–H* + RuCp₂ → O–Ru(C₅H₅)* + CpH (path 2 of 2)", "reacting_bonds": {"where_the_path's_search_began": "at an OH bonded to one Ga and one In, with that group's own hydrogen, from a start that also touches an O atom bonded to two Ga and one In", "bonds_to_form": ["H105–C107", "Ru106–O76"], "bonds_to_break": ["O76–H105"], "pairs_that_the_search_drew_together": ["Ru106–O54"], "bonds_free_to_break_or_stay": ["Ru106–C107", "Ru106–C108", "Ru106–C109", "Ru106–C110", "Ru106–C111"]}, "outcome": "One saddle was found on the path. The product has a lower form, which a learned potential found and DFT relaxed, and the way to it wasn't calculated.", "doubts": ["Some of these results are doubtful; see the notes after them."], "values": [{"quantity": "barrier, from the bound molecule to the highest saddle", "eV": {"r²SCAN+rVV10": 1.94, "HSE06-D3(BJ)": 2.17, "optB88-vdW": 1.78, "rev-vdW-DF2": 1.84}, "agreement": "The slab's 4 methods with dispersion span 0.39 eV, or 20% of r²SCAN+rVV10's value."}, {"quantity": "energy of the highest saddle, from the reactants apart", "eV": {"r²SCAN+rVV10": 0.92, "HSE06-D3(BJ)": 1.07, "optB88-vdW": 0.71, "rev-vdW-DF2": 0.99}, "agreement": "The slab's 4 methods with dispersion agree on the sign, and span 0.36 eV, or 39% of r²SCAN+rVV10's value."}, {"quantity": "reaction energy with all the products on the surface, from the reactants apart", "eV": {"r²SCAN+rVV10": 0.1, "HSE06-D3(BJ)": 0.32, "optB88-vdW": -0.08, "rev-vdW-DF2": 0.27}, "agreement": "The slab's 4 methods with dispersion disagree on the sign, and span 0.40 eV, or 400% of r²SCAN+rVV10's value."}, {"quantity": "reaction energy with the by-product in the gas, from the reactants apart", "eV": {"r²SCAN+rVV10": 1.8, "HSE06-D3(BJ)": 1.88, "optB88-vdW": 1.56, "rev-vdW-DF2": 1.88}, "agreement": "The slab's 4 methods with dispersion agree on the sign, and span 0.32 eV, or 18% of r²SCAN+rVV10's value."}, {"quantity": "the same, with the product in its settled form", "eV": {"r²SCAN+rVV10": 1.64, "HSE06-D3(BJ)": 1.68, "optB88-vdW": 1.39, "rev-vdW-DF2": 1.67}, "agreement": "The slab's 4 methods with dispersion agree on the sign, and span 0.29 eV, or 18% of r²SCAN+rVV10's value."}, {"quantity": "desorption energy of the by-product, which includes the surface's relaxation afterwards, with no barrier searched for", "eV": {"r²SCAN+rVV10": 1.7, "HSE06-D3(BJ)": 1.56, "optB88-vdW": 1.65, "rev-vdW-DF2": 1.6}, "agreement": "The slab's 4 methods with dispersion agree on the sign, and span 0.14 eV, or 8% of r²SCAN+rVV10's value."}], "states": [{"state": "the saddle", "is": "a saddle", "energy_eV": 0.92, "lengths_Å": {"H105–C107": 1.15, "Ru106–O76": 2.84, "O76–H105": 1.71, "Ru106–O54": 5.15, "Ru106–C107": 2.38, "Ru106–C108": 2.22, "Ru106–C109": 2.19, "Ru106–C110": 2.19, "Ru106–C111": 2.22}, "angles_deg": {"O76–H105–C107": 164, "Ru106–C107–H105": 74, "H105–O76–Ru106": 56, "C107–Ru106–O76": 65, "C108–Ru106–O76": 88, "C109–Ru106–O76": 124, "C110–Ru106–O76": 122, "C111–Ru106–O76": 86}, "imaginary_wavenumber_per_cm": 279, "bonded_neighbours_Å": {"O54": "Ga65 1.88, Ga51 1.91, In59 2.12", "O76": "Ga65 1.81, In63 2.07", "H105": "C107 1.15", "Ru106": "10 C at 2.12 to 2.38", "C107": "H112 1.10, H105 1.15, C108 1.49, C111 1.49, Ru106 2.38", "C108": "H113 1.09, C109 1.40, C107 1.49, Ru106 2.22", "C109": "H114 1.08, C108 1.40, C110 1.44, Ru106 2.19", "C110": "H115 1.08, C111 1.40, C109 1.44, Ru106 2.19", "C111": "H116 1.08, C110 1.40, C107 1.49, Ru106 2.22"}, "bader_charges_e": {"O54": -1.33, "O76": -1.26, "H105": 0.22, "Ru106": 0.79, "C107": -0.11, "C108": -0.14, "C109": -0.1, "C110": -0.09, "C111": -0.12}, "gap_eV": {"r²SCAN+rVV10": 1.91, "HSE06-D3(BJ)": 3.04}, "dipole_e_Å": 0.51}, {"state": "the path's end", "is": "a minimum", "energy_eV": 0.1, "lengths_Å": {"H105–C107": 1.09, "Ru106–O76": 2.13, "O76–H105": 2.26, "Ru106–O54": 4.62, "Ru106–C107": 2.74, "Ru106–C108": 2.27, "Ru106–C109": 2.17, "Ru106–C110": 2.14, "Ru106–C111": 2.23}, "bonded_neighbours_Å": {"O54": "Ga65 1.87, Ga51 1.91, In59 2.13", "O76": "Ga65 1.83, In63 2.08, Ru106 2.13", "H105": "C107 1.09", "Ru106": "O76 2.13, 9 C at 2.14 to 2.27", "C107": "H105 1.09, H112 1.10, C108 1.51, C111 1.51", "C108": "H113 1.08, C109 1.41, C107 1.51, Ru106 2.27", "C109": "H114 1.08, C108 1.41, C110 1.43, Ru106 2.17", "C110": "H115 1.08, C111 1.42, C109 1.43, Ru106 2.14", "C111": "H116 1.08, C110 1.42, C107 1.51, Ru106 2.23"}, "bader_charges_e": {"O54": -1.33, "O76": -1.23, "H105": 0.02, "Ru106": 0.89, "C107": 0.07, "C108": -0.1, "C109": -0.09, "C110": -0.11, "C111": -0.12}, "gap_eV": {"r²SCAN+rVV10": 1.59, "HSE06-D3(BJ)": 2.52}, "dipole_e_Å": 0.09}, {"state": "the surface after the step", "is": "a minimum", "lengths_Å": {"Ru106–O76": 2.26, "Ru106–O54": 4.09}, "bonded_neighbours_Å": {"O54": "Ga65 1.85, Ga51 1.91, In59 2.12", "O76": "Ga65 1.81, In63 2.11, Ru106 2.26", "Ru106": "C118 2.08, C119 2.08, C120 2.10, C121 2.10, C117 2.12, O76 2.26, O77 2.29, O66 2.39"}, "bader_charges_e": {"O54": -1.32, "O76": -1.25, "Ru106": 0.9}, "gap_eV": {"r²SCAN+rVV10": 0.88, "HSE06-D3(BJ)": 1.97}, "band_edges_from_the_vacuum_eV": {"r²SCAN+rVV10": {"highest_filled": -4.43, "lowest_empty": -3.56}, "HSE06-D3(BJ)": {"highest_filled": -5.18, "lowest_empty": -3.21}}, "dipole_e_Å": -0.05, "other_bonds_since_the_reactants": "O66–Ru106 and O77–Ru106 formed"}, {"state": "the settled product", "bonded_neighbours_Å": {"O54": "Ga65 1.83, Ga51 1.90, In59 2.12", "O76": "Ga65 1.82, Ru106 2.10, In63 2.12", "Ru106": "C119 2.09, C121 2.10, C120 2.10, C117 2.12, C118 2.14, O76 2.10, O77 2.23"}, "bader_charges_e": {"O54": -1.32, "O76": -1.25, "Ru106": 0.81}, "gap_eV": {"r²SCAN+rVV10": 1.02, "HSE06-D3(BJ)": 2.12}, "dipole_e_Å": -0.27}], "notes_on_the_results": {"doubts": ["Its rate has the by-product leave before the product takes its settled form. If the two go together, the reaction may last more readily than its rate says, by up to 1.4 decades in r²SCAN+rVV10 at 250 °C."]}}, {"sort": "scission of its Ru–C₅H₅ bond", "equation": "RuCp₂ → Ru(C₅H₅)* + C₅H₅*", "reacting_bonds": {"where_the_path's_search_began": "with the molecule's Ru brought to an OH bonded to one Ga and one In, and its C to an In atom bonded to five O, across the bond between those", "bonds_to_form": ["Ru106–O76", "C108–In63"], "bonds_to_break": ["Ru106–C107", "Ru106–C108", "Ru106–C109", "Ru106–C110", "Ru106–C111"], "bonds_free_to_break_or_stay": ["O76–In63"]}, "outcome": "Two saddles were found on the path.", "doubts": ["Some of these results are doubtful; see the notes after them."], "values": [{"quantity": "barrier, from the bound molecule to the highest saddle", "eV": {"r²SCAN+rVV10": 2.52, "HSE06-D3(BJ)": 2.69, "optB88-vdW": 2.42, "rev-vdW-DF2": 2.65}, "agreement": "The slab's 4 methods with dispersion span 0.27 eV, or 11% of r²SCAN+rVV10's value."}, {"quantity": "energy of the highest saddle, from the reactants apart", "eV": {"r²SCAN+rVV10": 1.5, "HSE06-D3(BJ)": 1.59, "optB88-vdW": 1.35, "rev-vdW-DF2": 1.8}, "agreement": "The slab's 4 methods with dispersion agree on the sign, and span 0.45 eV, or 30% of r²SCAN+rVV10's value."}, {"quantity": "reaction energy with all the products on the surface, from the reactants apart", "eV": {"r²SCAN+rVV10": 1.04, "HSE06-D3(BJ)": 1.16, "optB88-vdW": 0.94, "rev-vdW-DF2": 1.36}, "agreement": "The slab's 4 methods with dispersion agree on the sign, and span 0.42 eV, or 40% of r²SCAN+rVV10's value."}], "states": [{"state": "saddle 2", "is": "a saddle", "energy_eV": 1.5, "lengths_Å": {"Ru106–O76": 2.0, "C108–In63": 2.28, "Ru106–C107": 4.59, "Ru106–C108": 4.46, "Ru106–C109": 4.06, "Ru106–C110": 3.88, "Ru106–C111": 4.22, "O76–In63": 2.17}, "angles_deg": {"C107–Ru106–O76": 38, "C108–Ru106–O76": 47, "C109–Ru106–O76": 65, "C110–Ru106–O76": 67, "C111–Ru106–O76": 51, "In63–O76–Ru106": 117, "Ru106–C108–In63": 52, "O76–In63–C108": 100}, "imaginary_wavenumber_per_cm": 29, "bonded_neighbours_Å": {"In63": "O68 2.12, O76 2.17, O82 2.17, O100 2.23, C108 2.28", "O76": "Ga65 1.85, Ru106 2.00, In63 2.17", "Ru106": "O76 2.00, C119 2.08, C120 2.09, C118 2.11, C121 2.12, C117 2.15", "C107": "H112 1.08, C111 1.38, C108 1.46", "C108": "H113 1.09, C109 1.45, C107 1.46, In63 2.28", "C109": "H114 1.08, C110 1.37, C108 1.45", "C110": "H115 1.08, C109 1.37, C111 1.43", "C111": "H116 1.08, C107 1.38, C110 1.43"}, "bader_charges_e": {"In63": 1.78, "O76": -1.26, "Ru106": 0.78, "C107": -0.14, "C108": -0.27, "C109": -0.07, "C110": -0.04, "C111": -0.06, "sum over the atoms from the gas": 0.23}, "gap_eV": {"r²SCAN+rVV10": 0.98, "HSE06-D3(BJ)": 2.0}, "dipole_e_Å": -0.33, "other_bonds_since_the_reactants": "Zn62–O100 and O72–H105 formed, and In63–O72 and O76–H105 parted"}, {"state": "the path's end", "is": "a minimum", "energy_eV": 1.04, "lengths_Å": {"Ru106–O76": 2.08, "C108–In63": 2.28, "Ru106–C107": 4.94, "Ru106–C108": 4.79, "Ru106–C109": 4.55, "Ru106–C110": 4.49, "Ru106–C111": 4.72, "O76–In63": 2.14}, "bonded_neighbours_Å": {"In63": "O68 2.13, O76 2.14, O82 2.18, O100 2.24, C108 2.28", "O76": "Ga65 1.83, Ru106 2.08, In63 2.14", "Ru106": "O76 2.08, O103 2.19, C120 2.09, C119 2.10, C118 2.11, C117 2.11, C121 2.14", "C107": "H112 1.08, C111 1.38, C108 1.46", "C108": "H113 1.09, C109 1.45, C107 1.46, In63 2.28", "C109": "H114 1.08, C110 1.37, C108 1.45", "C110": "H115 1.08, C109 1.37, C111 1.43", "C111": "H116 1.08, C107 1.38, C110 1.43"}, "bader_charges_e": {"In63": 1.78, "O76": -1.27, "Ru106": 0.82, "C107": -0.14, "C108": -0.27, "C109": -0.07, "C110": -0.04, "C111": -0.06, "sum over the atoms from the gas": 0.23}, "gap_eV": {"r²SCAN+rVV10": 0.68, "HSE06-D3(BJ)": 1.7}, "dipole_e_Å": -0.5, "other_bonds_since_the_reactants": "Zn62–O100, O72–H105 and O103–Ru106 formed, and In63–O72 and O76–H105 parted"}], "notes_on_the_results": {"doubts": ["By the path's start, O76–H105 parted too. The energies include that.", "At saddle 2 none of the step's own bonds is clearly forming or breaking: each is either well beyond a bond's length or little changed by the unstable mode, in which Ru106 moves most. So it's either a very loose saddle or that of another motion on the way, such as a group's turning. Values that rest on it are this path's, and a better path may lie lower."]}}], "rates": {"about": "Rates are by transition-state theory, from each named method's energies on r²SCAN+rVV10's structures, with a value for each temperature. The spread is the range of the methods' logarithms. rev-vdW-DF2 and optB88-vdW are close kin, so their agreement shows little. Gases are ideal, with their translation, rigid rotation, symmetry number and spin. Calculated vibrations are r²SCAN+rVV10's harmonic ones, of the whole molecule and of the surface's light atoms that it engages. A small imaginary one counts as real, and any under 50 cm⁻¹ is raised to that. Estimated vibrations come from a rule of ours, which turns a gas's rigid motions into soft vibrations and is fitted to calculated ones, so their prefactors are only typical ones. On 919 calculated states, most of them outside that fit, it misses the free energy's thermal part by 12% on average (about 13-fold in a rate at 280 °C), and by far more with bulky ligands, so it's shifted to match a like calculated state where there is one. Every site is taken to cover 0.2 nm², to match the calculated one, to ignore its neighbours and to trap each molecule that strikes it while it's empty. Desorption follows from that by detailed balance. “At once” marks a constant over kT/h, about 10¹³ s⁻¹, where this theory fails and no spread is given. A reaction's rate is how fast an unreacted site is converted for good, if that were its only reaction. A product can fall back until its by-product leaves, or until a further step uses it up, which is assumed to take a second. Only the time that a site spends unreacted is counted, so a rate can exceed that step's. The rate includes the wait for a molecule, so it can't exceed the collisions, and methods that all reach that limit may still differ on the barrier. Tunnelling, other conformers and a weakly bound molecule's free gliding are left out, so the spread isn't the whole error. These are single steps on an ideal face, and not rates of growth.", "celsius": [150, 250, 350, 450], "gas_pressure_Pa": 10, "log10_collisions_with_a_site_per_second": [4.2, 4.2, 4.1, 4.1], "the_whole_molecule": {"vibrations": "calculated", "entropy_of_adsorption_J_per_mol_K_at_250_C_and_1_bar": -164, "desorption": {"log10_prefactor_per_second_at_250_C": 16.5, "arrhenius_activation_energy_eV_at_250_C": {"r²SCAN+rVV10": 0.9, "rev-vdW-DF2": 0.73, "optB88-vdW": 0.95, "HSE06-D3(BJ)": 0.97, "ωB97M-V": 0.91}, "log10_rate_constant_per_second": {"r²SCAN+rVV10": [5.8, 7.9, 9.3, 10.2], "rev-vdW-DF2": [7.8, 9.5, 10.6, 11.4], "optB88-vdW": [5.2, 7.4, 8.8, 9.9], "HSE06-D3(BJ)": [4.9, 7.2, 8.7, 9.7], "ωB97M-V": [5.7, 7.8, 9.2, 10.1], "spread": [2.9, 2.3, 1.9, 1.7]}}, "log10_share_of_sites_taken_if_it_did_not_react": {"r²SCAN+rVV10": [-1.6, -3.7, -5.1, -6.1], "rev-vdW-DF2": [-3.6, -5.3, -6.5, -7.3], "optB88-vdW": [-1.0, -3.2, -4.7, -5.8], "HSE06-D3(BJ)": [-0.8, -3.0, -4.5, -5.6], "ωB97M-V": [-1.5, -3.6, -5.0, -6.0], "spread": [2.8, 2.3, 2.0, 1.7]}}, "reactions": [{"equation": "O–H* + RuCp₂ → O–Ru(C₅H₅)* + CpH (path 1 of 2)", "vibrations": "calculated", "over_its_transition_state_from_the_bound_molecule": {"log10_prefactor_per_second_at_250_C": 11.9, "arrhenius_activation_energy_eV_at_250_C": {"r²SCAN+rVV10": 1.85, "rev-vdW-DF2": 1.77, "optB88-vdW": 1.65, "HSE06-D3(BJ)": 2.25}, "log10_rate_constant_per_second": {"r²SCAN+rVV10": [-10.1, -5.9, -3.0, -1.0], "rev-vdW-DF2": [-9.2, -5.2, -2.4, -0.5], "optB88-vdW": [-7.7, -3.9, -1.4, 0.4], "HSE06-D3(BJ)": [-14.9, -9.7, -6.3, -3.7], "spread": [7.2, 5.8, 4.9, 4.1]}}, "log10_reverse_rate_constant_per_second": {"r²SCAN+rVV10": [7.5, 8.5, 9.3, 9.8], "rev-vdW-DF2": [7.9, 8.9, 9.6, 10.0], "optB88-vdW": [7.2, 8.3, 9.0, 9.6], "HSE06-D3(BJ)": [7.1, 8.2, 9.0, 9.6], "spread": [0.8, 0.7, 0.6, 0.4]}, "desorption_of_its_by_product": {"log10_prefactor_per_second_at_250_C": 18.6, "arrhenius_activation_energy_eV_at_250_C": {"r²SCAN+rVV10": 0.97, "rev-vdW-DF2": 0.78, "optB88-vdW": 0.93, "HSE06-D3(BJ)": 0.69}, "log10_rate_constant_per_second": {"r²SCAN+rVV10": [7.0, 9.2, 10.7, 11.8], "rev-vdW-DF2": [9.2, 11.0, 12.2, 13.1], "optB88-vdW": [7.5, 9.6, 11.0, 12.0], "HSE06-D3(BJ)": [10.3, 11.9, 12.9, "at once"], "spread": [3.3, 2.7, 2.2, null]}}, "log10_chance_that_a_colliding_molecule_reacts_before_it_leaves": {"r²SCAN+rVV10": [-16.5, -13.9, -12.3, -11.2], "rev-vdW-DF2": [-17.1, -14.7, -13.1, -11.9], "optB88-vdW": [-13.1, -11.4, -10.2, -9.4], "HSE06-D3(BJ)": [-19.8, -16.9, -14.9, -13.5], "spread": [6.7, 5.5, 4.7, 4.1]}, "log10_rate_per_site_per_second_if_it_were_the_only_reaction": {"r²SCAN+rVV10": [-12.3, -9.7, -8.2, -7.1], "rev-vdW-DF2": [-12.9, -10.5, -8.9, -7.8], "optB88-vdW": [-8.9, -7.2, -6.1, -5.3], "HSE06-D3(BJ)": [-15.6, -12.7, -10.8, -9.4], "spread": [6.7, 5.5, 4.7, 4.1]}}, {"equation": "O–H* + RuCp₂ → O–Ru(C₅H₅)* + CpH (path 2 of 2)", "note": "By r²SCAN+rVV10 at 150 °C its product mostly falls back, so its rate rests on the assumed further step, and would be higher if that is quicker.", "vibrations": "calculated and estimated", "over_its_transition_state_from_the_bound_molecule": {"log10_prefactor_per_second_at_250_C": 11.8, "log10_rate_constant_per_second": {"r²SCAN+rVV10": [-10.4, -6.1, -3.3, -1.2], "rev-vdW-DF2": [-9.3, -5.2, -2.5, -0.5], "optB88-vdW": [-8.5, -4.6, -2.0, -0.1], "HSE06-D3(BJ)": [-13.1, -8.3, -5.1, -2.8], "spread": [4.6, 3.7, 3.1, 2.7]}}, "log10_rate_per_site_per_second_if_it_were_the_only_reaction": {"r²SCAN+rVV10": [-15.4, -12.0, -9.3, -7.6], "rev-vdW-DF2": [-16.7, -12.7, -9.9, -8.1], "optB88-vdW": [-12.9, -9.7, -7.4, -6.1], "HSE06-D3(BJ)": [-17.0, -12.8, -10.1, -8.5], "spread": [4.1, 3.1, 2.7, 2.4]}}, {"equation": "RuCp₂ → Ru(C₅H₅)* + C₅H₅*", "note": "By r²SCAN+rVV10 at 150 °C its product mostly falls back, so its rate rests on the assumed further step, and would be higher if that is quicker.", "vibrations": "calculated and estimated", "over_its_transition_state_from_the_bound_molecule": {"log10_prefactor_per_second_at_250_C": 11.9, "log10_rate_constant_per_second": {"r²SCAN+rVV10": [-16.7, -11.3, -7.5, -4.9], "rev-vdW-DF2": [-18.4, -12.6, -8.6, -5.8], "optB88-vdW": [-15.6, -10.3, -6.8, -4.2], "HSE06-D3(BJ)": [-18.8, -12.9, -8.9, -6.0], "spread": [3.2, 2.6, 2.1, 1.8]}}, "log10_rate_per_site_per_second_if_it_were_the_only_reaction": {"r²SCAN+rVV10": [-25.5, -23.3, -21.7, -20.6], "rev-vdW-DF2": [-29.2, -26.3, -24.3, -22.8], "optB88-vdW": [-24.3, -22.2, -20.9, -19.9], "HSE06-D3(BJ)": [-27.0, -24.4, -22.7, -21.4], "spread": [4.9, 4.1, 3.4, 2.9]}}]}, "run_times": ["placing of the adsorbate's starts, by geometry alone: 3 s on 4 vCPUs (Intel Xeon).", "relaxations with a learned potential, and not DFT, 2 runs (126 atoms): 1 to 55 s each on one shared H100.", "anneals by molecular dynamics, and relaxations with a learned potential, and not DFT, 4 runs (115 to 126 atoms): 35 to 71 s each on one shared H100.", "search for poses with the learned potential PET-MAD-S 1.6.0 and D3 (126 atoms): 1,766 s on 16 vCPUs (AMD EPYC).", "r²SCAN+rVV10 relaxation, with the learned potential PET-MAD choosing the steps, 16 runs (105 to 126 atoms): 52 to 601 s each on 16 vCPUs (AMD EPYC, Intel Xeon).", "r²SCAN+rVV10 single point, with a search for lower electronic states, 27 runs (105 to 126 atoms): 62 to 506 s each on 16 vCPUs (AMD EPYC, Intel Xeon).", "r²SCAN+rVV10 relaxation of a molecule in the DFT code, with the learned potential PET-MAD choosing the steps, 3 runs (11 to 21 atoms): 28 to 34 s each on 8 vCPUs (AMD EPYC, Intel Xeon).", "r²SCAN+rVV10 single point of a molecule in the DFT code, with a search for lower electronic states, 3 runs (11 to 21 atoms): 57 to 95 s each on 8 vCPUs (AMD EPYC, Intel Xeon).", "search for the step's paths with the learned potential PET-MAD and D3(BJ), 2 runs (126 atoms): 6,209 to 17,040 s each on 16 vCPUs (AMD EPYC).", "first guesses at the step's saddles with the learned potential PET-MAD and D3(BJ), 2 runs (126 atoms): 440 to 510 s each on 16 vCPUs (AMD EPYC).", "searches for saddles and their ends with a learned potential, and not DFT, 6 runs (126 atoms): 23 to 549 s each on one shared H100.", "turning groups about their bonds, with no energies, 2 runs: 5 s each on 4 vCPUs (Intel Xeon).", "checks of the proposed structures with the learned potential PET-MAD and D3(BJ), 2 runs (126 atoms): 257 to 261 s each on 8 vCPUs (Intel Xeon).", "r²SCAN+rVV10 search for saddles and their ends in the DFT code, with the learned potential PET-MAD choosing the steps, 3 runs (126 atoms): 843 to 4,569 s each on 32 vCPUs (AMD EPYC, Intel Xeon).", "rev-vdW-DF2 single point, with a search for lower electronic states, 3 runs (105 to 126 atoms): 41 to 136 s each on 16 vCPUs (AMD EPYC, Intel Xeon).", "optB88-vdW single point, with a search for lower electronic states, 3 runs (105 to 126 atoms): 41 to 113 s each on 16 vCPUs (AMD EPYC, Intel Xeon).", "HSE06-D3(BJ) single point, with a search for lower electronic states, 3 runs (105 to 126 atoms): 223 to 726 s each on 16 vCPUs (AMD EPYC, Intel Xeon).", "rev-vdW-DF2 single point of a molecule in the DFT code, with a search for lower electronic states, 3 runs (11 to 21 atoms): 24 to 57 s each on 8 vCPUs (AMD EPYC, Intel Xeon).", "optB88-vdW single point of a molecule in the DFT code, with a search for lower electronic states, 3 runs (11 to 21 atoms): 28 to 61 s each on 8 vCPUs (AMD EPYC, Intel Xeon).", "HSE06-D3(BJ) single point of a molecule in the DFT code, with a search for lower electronic states (21 atoms): 12 s on one H200.", "HSE06-D3(BJ) single point of a molecule in the DFT code, with a search for lower electronic states, 2 runs (11 atoms): 35 to 72 s each on 8 vCPUs (Intel Xeon).", "rev-vdW-DF2 single points on 4 structures in the DFT code, with a search for lower electronic states, 2 runs (126 atoms): 213 to 291 s each on 16 vCPUs (AMD EPYC, Intel Xeon).", "optB88-vdW single points on 4 structures in the DFT code, with a search for lower electronic states, 2 runs (126 atoms): 326 to 740 s each on 16 vCPUs (AMD EPYC, Intel Xeon).", "HSE06-D3(BJ) single points on 4 structures in the DFT code, with a search for lower electronic states, 2 runs (126 atoms): 1,058 to 2,905 s each on 16 vCPUs (AMD EPYC, Intel Xeon).", "r²SCAN+rVV10 search for saddles and their ends in the DFT code, with the learned potential PET-MAD choosing the steps, 2 runs (126 atoms): 2,738 to 3,606 s each on 16 vCPUs (Intel Xeon).", "rev-vdW-DF2 single points on 6 structures in the DFT code, with a search for lower electronic states (126 atoms): 342 s on 16 vCPUs (AMD EPYC).", "optB88-vdW single points on 6 structures in the DFT code, with a search for lower electronic states (126 atoms): 380 s on 16 vCPUs (AMD EPYC).", "HSE06-D3(BJ) single points on 6 structures in the DFT code, with a search for lower electronic states (126 atoms): 1,418 s on 16 vCPUs (AMD EPYC).", "r²SCAN+rVV10 force constants by finite differences in the DFT code, 11 runs (105 to 126 atoms): 169 to 2,813 s each on 16 vCPUs (AMD EPYC, Intel Xeon).", "r²SCAN+rVV10 force constants by finite differences in the DFT code, 2 runs (11 to 21 atoms): 663 to 819 s each on 8 vCPUs (AMD EPYC, Intel Xeon).", "ωB97M-V single point, with a search for lower electronic states, 2 runs (105 to 126 atoms): 913 to 1,128 s each on 16 vCPUs (Intel Xeon).", "ωB97M-V single point of a molecule in the DFT code, with a search for lower electronic states (21 atoms): 16 s on one H200."]}